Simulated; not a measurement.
{"formula": "Ag2AuGe", "space_group": "F-43m", "property": "Bader charges", "method": {"name": "r²SCAN, with Bader's analysis of the density", "program": "our DFT code", "known_error": "In our tests on over 100 crystals, our DFT code's and VASP's mean charges of an element differed by 0.01 e in the median, and by about 0.3 e at most, in perchlorates, where our DFT code's match a calculation with all the electrons."}, "notes": ["Sites are numbered by element in the order of the structure's list, and are given only where an element's atoms differ by 0.05 e or more.", "A Bader charge is not an oxidation state: in a salt it's usually smaller, and in an alloy it also counts how the atoms share the space.", "Our own script averages the atoms' charges, and gives any maximum of the density on a bond between two like atoms of a non-metal or metalloid to those atoms.", "Electrons between the atoms, as in an electride, count as an atom's unless the density has a maximum there.", "The values leave out spin–orbit coupling."], "values": {"mean_charges_e": {"Ag": 0.12, "Au": -0.46, "Ge": 0.23}, "charges_of_unlike_sites_e": {"Ag1": 0.07, "Ag2": 0.16}, "mean_basin_volumes_Å3": {"Ag": 16.6, "Au": 20.5, "Ge": 16.7}}, "structure": {"cell": {"a": 6.558}, "sites": [["Ag", "4a", 0, 0, 0], ["Ag", "4c", 0.25, 0.25, 0.25], ["Au", "4b", 0.5, 0.5, 0.5], ["Ge", "4d", 0.75, 0.75, 0.75]], "relaxed_in": "r²SCAN", "starting_structure": "a calculated one from the Open Quantum Materials Database"}, "ground_state": {"method": "r²SCAN", "program": "our DFT code", "energy_above_hull_meV_per_atom": 152, "magnetic_order": "none"}, "run_times": {"this_property": ["Our DFT code, r²SCAN single point with Bader charges (4 atoms, 14×14×14 k-mesh): 7 s on 4 vCPUs (AMD EPYC)."]}}